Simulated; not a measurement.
{"formula": "Sc3GaTe6", "space_group": "Cmc2_1", "property": "refractive index and optical absorption", "method": {"name": "r²SCAN+rVV10 by independent particles, moved to HSE06's gap, without excitons, local fields, phonons or spin–orbit coupling", "program": "dft", "known_error": "In our tests on 54 crystals with direct gaps over 1.2 eV, it missed the refractive index measured below the gap by 3% on average, while Abbe numbers were about a quarter too high, and absorption near the edge was often only half the measured."}, "notes": ["If p, d or f levels of Te form a band edge, spin–orbit coupling mixes them, which can brighten a weak or forbidden transition, though not one that parity forbids, and can shrink the spread between polarisations.", "The onsets share the error of HSE06's gap. In our tests on 150 semiconductors to which it gave 1 to 4 eV, HSE06 missed the measured gap by 0.3 eV on average, and was up to about 1 eV too narrow in ionic ones.", "Coordinates of k are in the reciprocal axes of the conventional cell.", "The remaining notes are on the crystal's structure and ground state.", "Without spin–orbit coupling, a narrow gap in r²SCAN+rVV10 of a compound of Sb, Te, Hg or Tl can be too wide as well as too narrow."], "caution": "Some of these results are doubtful; see the notes after them.", "values": {"refractive_index_at_long_wavelengths": 3.33, "electronic_permittivity": 11.1, "refractive_index_at_589_nm": 4.16, "refractive_index_at_589_nm_by_polarisation": {"along a": 4.15, "along b": 4.02, "along c": 4.3}, "birefringence_at_long_wavelengths": 0.044, "birefringence_at_589_nm": 0.285, "abbe_number": null, "onset_of_direct_absorption_at_1_per_μm_eV": 1.43, "onset_above_band_gap_eV": 0.38, "onset_of_direct_absorption_at_10_per_μm_eV": 2.11, "direct_absorption_at_589_nm_per_μm": 9.9, "efficiency_of_an_ideal_solar_cell_0.5_μm_thick_by_direct_absorption_percent": 22.0}, "structure": {"cell": {"a": 11.577, "b": 14.314, "c": 6.951}, "sites": [["Sc", "4a", 0, 0.0924, 0], ["Sc", "8b", 0.1815, 0.4036, 0.11], ["Ga", "4a", 0, 0.2938, 0.6392], ["Te", "4a", 0, 0.2793, 0.267], ["Te", "4a", 0, 0.462, 0.7975], ["Te", "8b", 0.1648, 0.039, 0.3017], ["Te", "8b", 0.1721, 0.225, 0.8374]], "relaxed_in": "r²SCAN+rVV10", "starting_structure": "a calculated one from the Alexandria database"}, "ground_state": {"method": "r²SCAN+rVV10", "program": "dft", "energy_above_hull_meV_per_atom": 108, "magnetic_order": "none"}, "notes_on_the_results": {"notes": ["Every transition is moved up by 0.44 eV, which makes the least direct gap 1.22 eV, as in HSE06. The band gap in HSE06 is 1.05 eV, and without phonons nothing is absorbed between the two.", "The transition across r²SCAN+rVV10's least direct gap, at the zone-boundary point k = (0, 1, 0), is forbidden or nearly so: its Kane energy 2|p|²/m is under 0.01 eV. The first transition at that point whose mean Kane energy is 1 eV or more lies 1.10 eV higher.", "Some polarisation reaches 1 per μm at 1.35 eV, and at 1.48 eV all of them do, a spread of 0.12 eV. By axis, it is first reached at 1.35 eV along a, 1.48 eV along b and 1.48 eV along c.", "Up to 8 eV, the mean ε₂, smoothed, has a peak of 14 at 3.2 eV.", "Light of 589 nm lies above the direct gap, so the index there is the real part of a complex one, which we haven't tested and which can change fast with the wavelength. The mean index rises by 0.1938 from 656 to 486 nm, for an Abbe number of 16.3, which doesn't count, since the crystal absorbs at or near those wavelengths.", "Sunlight (AM1.5G) offers 45.5 mA/cm² above the band gap of 1.05 eV, of which a film 500 nm thick on a mirror, with no reflection at its front, absorbs 31.7. With only the radiative loss of a perfect absorber with that gap, a film's efficiency would be 22.0%.", "Spin–orbit coupling, which is left out, narrows the least direct gap by 0.10 eV, and may move the onsets by as much."]}, "run_times": {"this_property": ["HSE06 single point with band energies (20 atoms, 36 k-points, bands at 3 k-points): 6.6 min on 32 vCPUs (AMD EPYC).", "r²SCAN+rVV10 single point with independent-particle optics, 2 runs (20 atoms, 54 k-points): 30 s (1 k-point for the optics, 62 empty bands) and 22 min (132 empty bands) on 16 vCPUs (AMD EPYC).", "Together these used 9.4 vCPU-hours."]}}